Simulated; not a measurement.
{"formula": "K2HgIn2I6", "space_group": "P-1", "property": "orbital make-up of the electronic states", "method": {"name": "r²SCAN+rVV10, with Löwdin's projections of the states", "program": "our DFT code", "known_error": "In our tests on 61 crystals, our DFT code and VASP agreed within 0.05 eV on a centre and 1 point on a share nine times in ten, but another choice of orbitals often changes a share by 10 to 60% of itself, and typically moves a centre by 0.1 eV, or by 0.3 for an early metal's d and 0.7 for a metal's p."}, "notes": ["Our DFT code projects the states on free atoms' orbitals, made orthogonal by Löwdin's method, and our own script averages over energy, so counts and shares are approximate.", "A shell's centre is the mean energy of the middle 80% of its filled states, over all its element's atoms, and its marks are the means around their 10% and 90% points. Its count includes its share of the bonds, so a formally empty shell has one too.", "Energies are from the valence-band top, and states are counted down to −17 eV. A shell may have gaps between its marks, so its centre is a mean and needn't be a level. Weight in a distant band can pull a mark far out, and the centre too.", "The shares of the highest filled and the lowest empty state are means over any states that are degenerate with them. Those within 0.3 eV can differ, since a flatter band nearby can outweigh that state.", "The rest of the states lies in shells that aren't named, such as most elements' outer s, or in no orbital, as between the atoms. Most metals' empty p shells aren't projected on, so their neighbours' counts and shares take in part of that weight.", "These states are calculated without spin–orbit coupling, which would split Hg 5d, I 5p and In 5p.", "The remaining notes are on the crystal's structure and ground state.", "The gap of a halide in r²SCAN+rVV10 is typically 25 to 35% too narrow, by our tests."], "structure": {"cell": {"a": 6.636, "b": 8.805, "c": 9.709, "alpha": 94.93, "beta": 106.59, "gamma": 111.35}, "sites": [["K", "2i", 0.2273, 0.3385, 0.669], ["Hg", "1a", 0, 0, 0], ["In", "2i", 0.1145, 0.8109, 0.8289], ["I", "2i", 0.2076, 0.5091, 0.344], ["I", "2i", 0.2972, 0.9542, 0.6193], ["I", "2i", 0.4601, 0.7012, 0.9629]], "relaxed_in": "r²SCAN+rVV10", "starting_structure": "a calculated one from the Alexandria database"}, "values": {"filled_shells": {"K 3p": {"electrons_per_atom": 6.0, "centre_eV": -13.54, "lower_mark_eV": -13.6, "upper_mark_eV": -13.5}, "Hg 5d": {"electrons_per_atom": 9.9, "centre_eV": -6.4, "lower_mark_eV": -7.0, "upper_mark_eV": -6.0}, "In 5s": {"electrons_per_atom": 1.4, "centre_eV": -4.66, "lower_mark_eV": -9.4, "upper_mark_eV": -0.5}, "In 5p": {"electrons_per_atom": 1.7, "centre_eV": null, "lower_mark_eV": null, "upper_mark_eV": -0.6}, "I 5p": {"electrons_per_atom": 5.4, "centre_eV": -1.83, "lower_mark_eV": -3.4, "upper_mark_eV": -1.0}}, "shares_within_0.3_eV_of_the_valence_band_top_percent": {"I 5p": 52, "In 5p": 22, "In 5s": 21, "the rest": 5}, "shares_within_0.3_eV_of_the_conduction_band_bottom_percent": {"In 5s": 40, "I 5p": 31, "In 5p": 7, "Hg 5d": 1, "the rest": 21}, "shares_of_the_highest_filled_state_percent": {"I 5p": 51, "In 5p": 25, "In 5s": 20, "the rest": 4}, "shares_of_the_lowest_empty_state_percent": {"In 5s": 47, "I 5p": 31, "In 5p": 2, "Hg 5d": 1, "the rest": 19}}, "ground_state": {"method": "r²SCAN+rVV10", "program": "our DFT code", "energy_above_hull_meV_per_atom": 48, "magnetic_order": "none"}, "notes_on_the_results": {"notes": ["Part of In 5p lies far down, among the s bands, which pull its lower mark down to −12.0 eV, and can pull its centre too, which comes out at −3.72 eV, so neither is given as a value.", "The highest energy at which K 3p holds most of the states is −13.49 eV, and the next band begins 0.95 eV above that."]}, "run_times": {"this_property": ["Our DFT code, r²SCAN+rVV10 single point with density of states (11 atoms, 45 k-points, 420-point k-mesh for the density of states): 97 s on 16 vCPUs (Intel Xeon)."]}}